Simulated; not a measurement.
{"formula": "C7H6N2O8", "space_group": "C2", "property": "Bader charges", "method": {"name": "r²SCAN+rVV10, with Bader's analysis of the density", "program": "our DFT code", "known_error": "In our tests on over 100 crystals, our DFT code's and VASP's mean charges of an element differed by 0.01 e in the median, and by about 0.3 e at most, in perchlorates, where our DFT code's match a calculation with all the electrons."}, "notes": ["Sites are numbered by element in the order of the structure's list, and are given only where an element's atoms differ by 0.05 e or more.", "A Bader charge is not an oxidation state: in a salt it's usually smaller, and in an alloy it also counts how the atoms share the space.", "Our own script averages the atoms' charges, and gives any maximum of the density on a bond between two like atoms of a non-metal or metalloid to those atoms.", "The remaining notes are on the crystal's structure and ground state.", "In a crystal of molecules, the gap in r²SCAN+rVV10 was typically 35 to 45% narrower than by G₀W₀ in our tests."], "structure": {"cell": {"a": 15.875, "b": 5.727, "c": 12.238, "beta": 128.65}, "sites": [["C", "4c", 0.0234, 0, 0.2459], ["C", "4c", 0.0372, 0.8676, 0.3507], ["C", "4c", 0.0712, 0.9385, 0.1862], ["C", "4c", 0.0976, 0.6652, 0.393], ["C", "4c", 0.1299, 0.7349, 0.2265], ["C", "4c", 0.1449, 0.591, 0.332], ["C", "4c", 0.1738, 0.6572, 0.1561], ["H", "4c", 0.0017, 0.9209, 0.3985], ["H", "4c", 0.0622, 0.0493, 0.1081], ["H", "4c", 0.1706, 0.5455, 0.8522], ["H", "4c", 0.1798, 0.7323, 0.0039], ["H", "4c", 0.2277, 0.392, 0.3132], ["H", "4c", 0.2338, 0.7821, 0.8854], ["O", "4c", 0.0474, 0.3281, 0.8917], ["O", "4c", 0.0886, 0.2588, 0.7561], ["O", "4c", 0.1177, 0.6473, 0.5956], ["O", "4c", 0.133, 0.3254, 0.5162], ["O", "4c", 0.1527, 0.7934, 0.0578], ["O", "4c", 0.2131, 0.6652, 0.9229], ["O", "4c", 0.2029, 0.4004, 0.3725], ["O", "4c", 0.2248, 0.4706, 0.1906], ["N", "4c", 0.0418, 0.2085, 0.804], ["N", "4c", 0.117, 0.5357, 0.5091]], "relaxed_in": "r²SCAN+rVV10", "starting_structure": "a measured one from the Crystallography Open Database"}, "values": {"mean_charges_e": {"C": 0.46, "H": 0.49, "O": -0.86, "N": 0.35}, "charges_of_unlike_sites_e": {"C1": 0.31, "C2": 0.08, "C3": 0.04, "C4": 0.3, "C5": 0.03, "C6": 0.75, "C7": 1.7, "H1": 0.17, "H2": 0.14, "H3": 0.63, "H4": 0.68, "H5": 0.66, "H6": 0.65, "O1": -0.49, "O2": -0.5, "O3": -0.49, "O4": -0.46, "O5": -1.25, "O6": -1.24, "O7": -1.2, "O8": -1.23}, "mean_basin_volumes_Å3": {"C": 8.4, "H": 2.8, "O": 15.8, "N": 7.0}}, "ground_state": {"method": "r²SCAN+rVV10", "program": "our DFT code", "energy_above_hull_meV_per_atom": 425, "magnetic_order": "none"}, "notes_on_the_results": {"notes": ["The remaining notes are on the crystal's structure and ground state.", "Its volume ends 9% smaller than in the measured structure from which it began. The calculation leaves out thermal and zero-point expansion."]}, "run_times": {"this_property": ["Our DFT code, r²SCAN+rVV10 single point with Bader charges (46 atoms, 108 k-points): 28 s on 16 vCPUs (AMD EPYC)."]}}